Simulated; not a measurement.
{"formula": "CdSnP2", "space_group": "I-42d", "property": "point defect", "of": {"defect": "Sb on Sn's site"}, "method": {"name": "HSE06 supercell at one k-point, with the atoms held where r²SCAN+rVV10 left them after a search in PBEsol, and corrected for its size", "program": "VASP 6.6.1, with our DFT code for the band gap and the permittivities, and pydefect 0.10.1 for the correction", "known_error": "Twenty donors' levels were 0.13 eV from measured ones on average, but the eight deeper than 0.1 eV were 0.3 off and the worst 1.2."}, "notes": ["Charges from +1 to −1 were calculated, in a supercell of 48 atoms whose images lie 11.0 Å apart. There, at one mean-value k-point, away from Γ, VASP relaxed nine defect structures with PBEsol, and then, with r²SCAN+rVV10, the best at each charge that the defect held. A relaxation stops, often at its first step in the second functional, once it is predicted to gain under 4 meV more in the first or 8 meV in the second, and that gain is counted. One that runs out of steps may have up to 50 meV left. The size correction (after Kumagai and Oba) uses a static permittivity of 13.2 to 13.4 by axis.", "VASP then ran HSE06 on three of the defect's structures and on the perfect cell, with the atoms held. Those are the states that were stable in r²SCAN or might become so, and the hybrid hasn't tested any other charge. The valence-band top is the perfect cell's highest level, moved by r²SCAN's step from its k-point to the true top, and the gap of 1.2 eV is HSE06's by our DFT code. These values leave out spin–orbit coupling, which hardly changes the ground state's gap.", "Only the nearest neighbours are listed, so longer bonds may be left out."], "caution": "Some of these results are doubtful; see the notes after them.", "structure": {"cell": {"a": 5.91, "c": 11.553}, "sites": [["Cd", "4a", 0, 0, 0], ["Sn", "4b", 0, 0, 0.5], ["P", "8d", 0.2571, 0.25, 0.125]], "relaxed_in": "r²SCAN+rVV10", "starting_structure": "a calculated one from the Materials Project"}, "values": {"host_band_gap_eV": 1.2, "stable_charges": [1, 0], "further_charges_may_be_stable": true, "transition_levels": [{"charges": "+1/0", "above_valence_band_eV": null, "below_conduction_band_eV": null}]}, "ground_state": {"method": "r²SCAN+rVV10", "program": "our DFT code", "energy_above_hull_meV_per_atom": 0, "magnetic_order": "none"}, "notes_on_the_results": {"notes": ["As the Fermi level rises through the gap, the defect's charge goes from +1 to 0. (+1/0) isn't settled: at a charge of 0, the search for a trapped electron found only one that has at most a quarter of its orbital on any one atom, and whose depth this method can't give. It isn't known whether the defect can turn negative.", "Counting from the valence-band top, the study from r²SCAN+rVV10's energies, in the same gap, has (+1/0) at 1.18 eV.", "At a charge of +1, it has 4 P at 2.51 Å, where Sn had 4 P at 2.52 Å.", "These further numbers aren't settled. By HSE06's own states, at +1, 0 and −1, (+1/0) lies 0.15 eV inside the conduction band.", "The remaining notes are on the crystal's structure and ground state.", "At its size, the gap in r²SCAN+rVV10 is typically 20 to 40% too narrow, by our tests, and can be under half the real one."]}, "run_times": {"this_property": ["Our DFT code, r²SCAN single point, 2 runs (8 atoms): 8 s (75 k-points) and 13 s (200 k-points) on 4 vCPUs (AMD EPYC).", "Our DFT code, r²SCAN single point with band energies, 3 runs (8 atoms): from 8 s (5×5×5 k-mesh, bands at 4 k-points) to 20 s (147 k-points, bands at 70 k-points) on 4 vCPUs (AMD EPYC), summing to 37 s.", "Our DFT code, HSE06 single point (8 atoms, 75 k-points): 27 s on 16 vCPUs (AMD EPYC).", "Our DFT code, r²SCAN DFPT Γ-point phonons, permittivity and Born charges with their ground state (8 atoms, 147 k-points, 147-point k-mesh for the density and further k-points of its own for the field's response): 46 s on 16 vCPUs (AMD EPYC).", "pydefect, finite-size charge corrections, 14 runs: 2 to 3 s each on 4 vCPUs (AMD EPYC), summing to 36 s.", "Its runs, timed or not, include those on the perfect crystal, and the semilocal search for the defect's structures."]}}